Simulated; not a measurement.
{"series": "Guests put into the same voids of amorphous Cu₅₀Ta₅₀, in which only the guest changes", "guest": "Hf", "host": "amorphous Cu₅₀Ta₅₀", "what": "One extra Hf atom, put in turn into each cell's roomiest void and the roomiest that lies 4.5 Å or more from that, and the lowest way that was found out of the place in which it comes to rest. That can be the site of a host atom, which it has pushed away. These are single hops, often uphill or with neighbours moving too, and not a path across the film.", "method": "Plane-wave PAW DFT in our DFT code, in neutral cells at the host's own lattice, with a Gaussian smearing of 0.1 eV and no vibrational terms. r²SCAN relaxed the atoms to about 0.025 eV/Å, and ran climbing-image elastic bands to 0.06, at the one k-point (¼, ¼, ¼) and without the program's default test that a top has only one unstable direction. Its energies are single points with a search for lower electronic states, on a shifted 2×2×2 mesh, with a smooth cutoff centred on 510 eV, and are extrapolated to no smearing. PBEsol and RPBE have the same structures, scaled to the host's volume in that functional, with no relaxation or search of their own, so a very low barrier can come out negative. They start from r²SCAN's state, or for a foreign guest from V to Ni afresh, with a moment on it.", "search": "The learned potential PET-MAD-S 1.6 let the guest fall, up to six times, to any lower state that it found within 2 Å or behind a barrier under 0.3 eV. It then pulled it in up to 16 directions until it rested in a well 2 Å or more away, and relaxed up to six of those paths. r²SCAN ran up to four of the lowest. From r²SCAN's start, another learned potential then made bands to up to 32 points around the guest, and r²SCAN ran up to three of the lowest. Where r²SCAN met a lower start, both searches proposed again from there, for up to six rounds in all. r²SCAN's lowest band from the last start that moves the guest 1.8 Å or more is given, with any that ends in a well preferred. In 1 of the voids a like guest's result pointed to a much lower path or site, so its path, or its whole structure with this guest in its place, was tried too, with more rounds from any lower start. ", "definitions": "The solution energy is the cell's with the guest, less the host's and that of an atom of the guest's element. Where the host relaxed to a lower state once the guest was taken out, that state is the reference (host_settled_by_eV). The barrier is the path's top over its start, and the top over the element is the sum of those two. Any settling of the glass along the path counts in its top and end. An element's reference is its crystal, relaxed in each functional: hexagonal close-packed Hf. A rate is (kT/h) exp(−barrier/kT), with that prefactor assumed, for a guest that is already at the start. It ignores the hop back, and so is no rate of diffusion. Neighbours lie within 0.45 Å of the sum of the two covalent radii. Charges and volumes are Bader's, and are null where the program warned of unstable basins at or beside the guest, and for Be, whose charges proved erratic. Moments are Hirshfeld's, and in a host that is otherwise no magnet a small one on the cell alone may be an artefact. atoms_near lists those within 3.6 Å of the guest, by their x, y and z from it in Å. band is at the one k-point, and gives each image's distance of the guest from its start in Å, and its energy in eV. Of the other bands, an unfinished one was usually stopped as too high, so its top is no saddle, and one to no well ends under 0.05 eV below its top. band's_warnings are the program's own codes. estimated_change_at_a_relaxed_volume_eV comes from the pressures and the bulk modulus, and isn't included in any value.", "lab_check": "This missed its check. In 16 scored cases in glasses of metals alone, the main method's mean barrier was on average 48% from the measured activation energy of diffusion (Hahn et al., 1987; Dörner and Mehrer, 1991; Sharma et al., 1994; Faupel et al., 2003; Rigoni et al., 2024), and too low in all, where our mark was 20%. So these single hops' barriers and rates shouldn't be taken for those of long-range diffusion. Changes between guests in one glass were off by a mean of 0.18 eV, or 65% of their measured size, and 8 of the 8 over 0.3 eV had the right sign. Ag's mean barrier in CuZr was 32% over a doubtful measurement that we had set aside beforehand. No solution energy was checked.", "known_errors": "Sites differ, so in nitrides and carbides a case's mean solution energy has a standard error of about 0.24 eV (34% of its typical size), and its mean barrier one of 0.23 eV (18%). In other hosts those are 0.16 eV (26%) and 0.18 eV (16%). A missed path leaves a barrier too high, and a missed site leaves a solution energy too high and usually its barrier too low. A settling of the glass that no run exposed counts as binding, and leaves a solution energy too low. The later rounds of the search lowered the first round's top by over 0.1 eV in 161 of 791 voids. In 5% of hops the motion across the top is chiefly the host's, so the barrier of the guest's own step may differ. In 15 cases, a search twice as hard from another seed moved 90 solution energies by a mean of 0.24 eV (31% of their mean size): 22 down and 14 up by over 0.1 eV, and at worst by 2.0. It moved 88 barriers by a mean of 0.29 eV (22% of their mean size): 22 down and 24 up by over 0.1 eV, and at worst by 2.5. It moved those 15 cases' mean barriers by a mean of 0.16 eV (12% of their mean size). Going from the one k-point to the mesh moved 1309 barriers of voids and vacancies by a mean of 0.05 eV (5% of their mean size), and a 3×3×3 mesh then moved 16 voids' barriers by a mean of 0.02 eV (1% of their mean size). VASP's r²SCAN, on the same structures, differed from 23 barriers by a mean of 0.005 eV (0.5% of their mean size). The test of a top's order left 13 voids' barriers unchanged, 12 of them in metallic glasses. Three more, in trial cells of nitrides, gave no comparison, as the repeat found a lower start. No larger cell was tried.", "the_host": {"cells": "3 periodic cells with no surface, chosen from four or five for a low energy and no strong Bragg peak, though so small a cell can be partly ordered or demixed. Learned potentials quenched them from the melt (NEP89, under 1 GPa, at about 2 K/ps; PET-MAD-S 1.6 at about 50 K/ps). The learned PET-MAD-S 1.6 annealed each briefly and kept whichever of 550 or more local disturbances, swaps of unlike atoms among them, lowered it, and r²SCAN relaxed it to about zero stress. Such a glass can still settle further, and a deposited film can be more porous, less pure or crystalline.", "atoms_in_a_cell": {"Cu": 50, "Ta": 50}, "in_r²SCAN_without_spin": {"density_g_cm3": 13.54, "one_cell's_rough_bulk_modulus_GPa": 190, "states_at_the_Fermi_level_per_eV_and_atom": 0.66}}, "over_the_voids": {"solution_energy_eV": {"count": 6, "mean": {"r²SCAN": 0.35, "PBEsol": 0.33, "RPBE": 0.42}, "r²SCAN's_range": [-0.08, 1.43], "r²SCAN's_standard_error": 0.23, "methods'_agreement_beyond_0.05_eV": {"on_each_member's_sign": {"agree": 6, "disagree": 0}, "on_each_pair's_order": {"agree": 14, "disagree": 0, "too_close_to_tell": 1}}}, "barrier_eV": {"count": 6, "mean": {"r²SCAN": 1.39, "PBEsol": 1.37, "RPBE": 1.21}, "r²SCAN's_range": [0.61, 2.23], "r²SCAN's_standard_error": 0.25, "methods'_agreement_beyond_0.05_eV": {"on_each_member's_sign": {"agree": 6, "disagree": 0}, "on_each_pair's_order": {"agree": 14, "disagree": 0, "too_close_to_tell": 1}}}, "top_over_the_element_eV": {"count": 6, "mean": {"r²SCAN": 1.74, "PBEsol": 1.69, "RPBE": 1.63}, "r²SCAN's_range": [1.02, 2.25], "r²SCAN's_standard_error": 0.21, "methods'_agreement_beyond_0.05_eV": {"on_each_member's_sign": {"agree": 6, "disagree": 0}, "on_each_pair's_order": {"agree": 10, "disagree": 1, "too_close_to_tell": 4}}}}, "voids": [{"cell": 1, "took_the_site_of_a_host_atom": "Ta", "solution_energy_eV": {"r²SCAN": -0.08, "PBEsol": -0.06, "RPBE": -0.08}, "barrier_eV": {"r²SCAN": 2.23, "PBEsol": 2.25, "RPBE": 1.95}, "top_over_the_element_eV": {"r²SCAN": 2.16, "PBEsol": 2.19, "RPBE": 1.87}, "end_over_start_eV": {"r²SCAN": 1.54, "PBEsol": 1.53, "RPBE": 1.3}, "log10_of_the_hop's_rate_per_s": {"100 °C": {"r²SCAN": -17.3, "PBEsol": -17.5, "RPBE": -13.5, "spread": 4.0}, "400 °C": {"r²SCAN": -3.6, "PBEsol": -3.7, "RPBE": -1.5, "spread": 2.2}}, "in_r²SCAN": {"start's_distance_from_the_void_Å": 3.1, "at_the_start": {"neighbours": {"Cu": {"count": 11, "shortest_Å": 2.59, "mean_Å": 2.83}, "Ta": {"count": 5, "shortest_Å": 2.91, "mean_Å": 3.22}}, "charge_e": 1.48, "volume_Å³": 13.7, "moment_μB": 0.0, "atoms_near": "Cu -2.11 1.05 -1.08; Cu -1.70 -1.57 -1.33; Cu 1.36 -1.97 1.21; Cu -1.21 -0.56 2.37; Cu 0.98 2.28 1.20; Cu 0.95 0.09 2.60; Cu -1.50 2.13 0.97; Cu 2.58 0.41 0.98; Ta 0.37 0.85 -2.76; Cu -2.76 -0.67 0.68; Cu 2.18 1.83 -0.92; Ta 2.43 -0.99 -1.45; Ta -1.19 -2.81 1.29; Cu 0.10 -1.71 -2.97; Ta -0.23 3.23 -1.17; Ta 0.32 -3.29 -0.99"}, "host_atoms_displaced_over_1_Å_at_the_start": {"Cu": 3, "Ta": 2}, "rise_in_the_cell's_pressure_on_insertion_GPa": 2.8, "estimated_change_at_a_relaxed_volume_eV": {"solution_energy": -0.19, "barrier": -0.19}, "at_the_top": {"neighbours": {"Cu": {"count": 11, "shortest_Å": 2.61, "mean_Å": 2.79}, "Ta": {"count": 3, "shortest_Å": 2.97, "mean_Å": 3.3}}, "charge_e": 1.56, "volume_Å³": 13.9, "moment_μB": 0.0}, "moving_most_across_the_top": "Cu, 2.9 Å from the guest", "at_the_end": {"neighbours": {"Cu": {"count": 10, "shortest_Å": 2.55, "mean_Å": 2.77}, "Ta": {"count": 4, "shortest_Å": 2.97, "mean_Å": 3.13}}, "charge_e": 1.46, "volume_Å³": 13.9, "moment_μB": 0.0}, "jump_Å": 2.21, "neighbours_left_behind": 8, "other_atoms_that_moved_over_1_Å": ["Cu 2.6", "Cu 2.1", "Cu 2.1", "Cu 1.1"], "band": [[0.0, 0.0], [0.2, 0.23], [0.3, 0.98], [0.3, 1.07], [0.4, 1.25], [0.9, 1.77], [1.4, 2.06], [1.8, 1.92], [1.9, 1.69], [2.1, 1.47], [2.2, 1.35]], "other_bands'_tops_eV": ["2.56", "2.56", "2.85", "2.94"], "moved_with_spin": false, "rise_in_the_cell's_pressure_from_start_to_top_GPa": 1.13}}, {"cell": 1, "doubts": ["Some of these results are doubtful; see the notes after them."], "solution_energy_eV": {"r²SCAN": 1.43, "PBEsol": 1.31, "RPBE": 1.33}, "barrier_eV": {"r²SCAN": 0.82, "PBEsol": 0.7, "RPBE": 0.56}, "top_over_the_element_eV": {"r²SCAN": 2.25, "PBEsol": 2.02, "RPBE": 1.89}, "end_over_start_eV": {"r²SCAN": 0.88, "PBEsol": 0.82, "RPBE": 0.69}, "log10_of_the_hop's_rate_per_s": {"100 °C": {"r²SCAN": 1.8, "PBEsol": 3.4, "RPBE": 5.3, "spread": 3.5}, "400 °C": {"r²SCAN": 7.0, "PBEsol": 7.9, "RPBE": 8.9, "spread": 1.9}}, "in_r²SCAN": {"start's_distance_from_the_void_Å": 0.6, "at_the_start": {"neighbours": {"Cu": {"count": 5, "shortest_Å": 2.48, "mean_Å": 2.65}, "Ta": {"count": 7, "shortest_Å": 2.56, "mean_Å": 2.97}}, "charge_e": 0.77, "volume_Å³": 14.7, "moment_μB": 0.0, "atoms_near": "Cu -1.74 1.27 -1.22; Cu 0.96 -0.95 2.15; Ta 1.83 -1.74 -0.45; Cu 0.41 2.49 -0.60; Ta -1.05 1.58 1.87; Cu 0.62 0.99 -2.56; Ta -0.66 -1.44 -2.34; Cu 2.44 1.07 -0.98; Ta -2.70 -0.74 0.57; Ta -0.55 -3.00 0.36; Ta 1.92 1.54 1.92"}, "host_atoms_displaced_over_1_Å_at_the_start": {"Ta": 1}, "rise_in_the_cell's_pressure_on_insertion_GPa": 2.83, "estimated_change_at_a_relaxed_volume_eV": {"solution_energy": -0.2, "barrier": -0.04}, "at_the_top": {"neighbours": {"Cu": {"count": 4, "shortest_Å": 2.53, "mean_Å": 2.94}, "Ta": {"count": 9, "shortest_Å": 2.54, "mean_Å": 2.96}}, "charge_e": 0.65, "volume_Å³": 15.4, "moment_μB": 0.0, "atoms_near": "Cu 1.83 0.54 1.67; Ta -2.37 0.88 0.27; Ta 2.42 0.30 -1.05; Ta 0.79 -2.40 -0.81; Cu -0.82 2.26 -1.56; Ta -0.92 0.14 2.76; Ta -1.93 -1.46 -1.76; Ta -0.19 2.70 1.42; Ta 0.34 -0.15 -3.04; Cu 0.22 -2.26 2.06; Ta -2.26 -2.11 0.90; Cu 1.31 2.93 -0.74; Ta 2.75 -1.84 1.40"}, "moving_most_across_the_top": "the guest", "at_the_end": {"neighbours": {"Cu": {"count": 3, "shortest_Å": 2.49, "mean_Å": 2.87}, "Ta": {"count": 10, "shortest_Å": 2.62, "mean_Å": 3.02}}, "charge_e": 0.63, "volume_Å³": 15.4, "moment_μB": 0.0}, "jump_Å": 2.33, "neighbours_left_behind": 5, "other_atoms_that_moved_over_1_Å": ["Ta 1.5"], "band": [[0.0, 0.0], [0.3, 0.13], [0.7, 0.37], [1.1, 0.7], [1.4, 0.85], [1.7, 0.86], [1.9, 0.85], [2.1, 0.83], [2.3, 0.8]], "other_bands'_tops_eV": ["1.56", "1.39 (unfinished)", "1.70 (unfinished)", "1.70 (unfinished)", "2.54 (unfinished)"], "moved_with_spin": false, "rise_in_the_cell's_pressure_from_start_to_top_GPa": 0.25}, "notes_on_the_results": {"doubts": ["The end lies under 0.05 eV below the top, on the band or in the single points, so the guest may fall straight back."]}}, {"cell": 2, "took_the_site_of_a_host_atom": "Cu", "solution_energy_eV": {"r²SCAN": 0.12, "PBEsol": 0.08, "RPBE": 0.21}, "barrier_eV": {"r²SCAN": 1.73, "PBEsol": 1.78, "RPBE": 1.62}, "top_over_the_element_eV": {"r²SCAN": 1.85, "PBEsol": 1.86, "RPBE": 1.83}, "end_over_start_eV": {"r²SCAN": -0.14, "PBEsol": -0.14, "RPBE": -0.18}, "log10_of_the_hop's_rate_per_s": {"100 °C": {"r²SCAN": -10.5, "PBEsol": -11.1, "RPBE": -9.0, "spread": 2.1}, "400 °C": {"r²SCAN": 0.2, "PBEsol": -0.2, "RPBE": 1.0, "spread": 1.2}}, "in_r²SCAN": {"start's_distance_from_the_void_Å": 1.9, "at_the_start": {"neighbours": {"Cu": {"count": 9, "shortest_Å": 2.52, "mean_Å": 2.77}, "Ta": {"count": 5, "shortest_Å": 2.94, "mean_Å": 3.17}}, "charge_e": 1.41, "volume_Å³": 14.0, "moment_μB": 0.0}, "host_atoms_displaced_over_1_Å_at_the_start": {"Cu": 9}, "rise_in_the_cell's_pressure_on_insertion_GPa": 2.51, "estimated_change_at_a_relaxed_volume_eV": {"solution_energy": -0.16, "barrier": -0.08}, "at_the_top": {"neighbours": {"Cu": {"count": 10, "shortest_Å": 2.52, "mean_Å": 2.76}, "Ta": {"count": 5, "shortest_Å": 3.0, "mean_Å": 3.37}}, "charge_e": 1.48, "volume_Å³": 13.6, "moment_μB": 0.0, "atoms_near": "Cu 2.07 -0.15 1.43; Cu -1.57 1.95 0.37; Cu 1.51 2.03 0.07; Cu -1.35 -1.62 1.44; Cu -1.12 -2.21 -0.76; Cu 1.95 -1.38 -1.10; Cu 0.07 -0.18 -2.75; Ta -2.57 0.40 -1.49; Cu 0.67 2.00 2.24; Ta -0.53 2.34 -2.09; Cu -1.67 0.76 2.62; Cu 2.70 0.85 -1.52; Ta 1.13 -2.95 1.13; Ta 0.41 -0.99 3.30"}, "moving_most_across_the_top": "Cu, 2.6 Å from the guest", "at_the_end": {"neighbours": {"Cu": {"count": 10, "shortest_Å": 2.55, "mean_Å": 2.84}, "Ta": {"count": 5, "shortest_Å": 2.78, "mean_Å": 3.16}}, "charge_e": 1.36, "volume_Å³": 14.1, "moment_μB": 0.0}, "jump_Å": 2.46, "neighbours_left_behind": 6, "other_atoms_that_moved_over_1_Å": ["Cu 2.4", "Cu 2.4"], "band": [[0.0, 0.0], [0.3, 0.55], [0.8, 1.42], [1.2, 1.73], [1.5, 1.61], [1.7, 1.64], [2.1, 1.61], [2.4, 1.41], [2.5, 0.66], [2.5, 0.04], [2.5, -0.2]], "other_bands'_tops_eV": ["1.77", "1.85 (unfinished)", "1.98 (unfinished)"], "moved_with_spin": false, "rise_in_the_cell's_pressure_from_start_to_top_GPa": 0.57}}, {"cell": 2, "took_the_site_of_a_host_atom": "Ta", "solution_energy_eV": {"r²SCAN": 0.27, "PBEsol": 0.28, "RPBE": 0.4}, "barrier_eV": {"r²SCAN": 1.71, "PBEsol": 1.61, "RPBE": 1.51}, "top_over_the_element_eV": {"r²SCAN": 1.98, "PBEsol": 1.88, "RPBE": 1.9}, "end_over_start_eV": {"r²SCAN": 0.96, "PBEsol": 0.89, "RPBE": 0.92}, "log10_of_the_hop's_rate_per_s": {"100 °C": {"r²SCAN": -10.2, "PBEsol": -8.8, "RPBE": -7.4, "spread": 2.8}, "400 °C": {"r²SCAN": 0.4, "PBEsol": 1.1, "RPBE": 1.9, "spread": 1.5}}, "in_r²SCAN": {"start's_distance_from_the_void_Å": 2.1, "at_the_start": {"neighbours": {"Cu": {"count": 8, "shortest_Å": 2.54, "mean_Å": 2.84}, "Ta": {"count": 7, "shortest_Å": 2.87, "mean_Å": 3.25}}, "charge_e": 1.23, "volume_Å³": 14.6, "moment_μB": 0.0, "atoms_near": "Cu -1.61 1.28 -1.50; Cu -0.85 -0.59 2.40; Cu 1.31 -1.29 1.90; Cu -0.53 -2.58 0.29; Cu -1.74 -1.32 -1.61; Cu -2.60 -0.84 0.61; Ta 1.30 1.52 2.05; Ta 0.59 -0.67 -2.81; Ta 0.74 2.88 -0.38; Ta 2.62 0.65 -1.30; Ta 2.51 -2.11 -0.17; Cu 0.48 1.90 -2.73; Cu -1.49 1.56 2.65"}, "host_atoms_displaced_over_1_Å_at_the_start": {"Cu": 3, "Ta": 1}, "rise_in_the_cell's_pressure_on_insertion_GPa": 2.64, "estimated_change_at_a_relaxed_volume_eV": {"solution_energy": -0.17, "barrier": -0.06}, "at_the_top": {"neighbours": {"Cu": {"count": 8, "shortest_Å": 2.49, "mean_Å": 2.77}, "Ta": {"count": 6, "shortest_Å": 2.92, "mean_Å": 3.21}}, "charge_e": 1.24, "volume_Å³": 14.7, "moment_μB": 0.0, "atoms_near": "Cu -1.87 0.07 -1.64; Cu -0.69 2.26 0.84; Cu 1.41 -0.06 2.11; Cu -0.11 -2.10 1.53; Cu -2.57 0.71 0.56; Ta 0.67 0.61 -2.77; Ta 2.80 -0.80 0.00; Cu -2.16 -2.08 0.47; Ta 1.28 -2.29 -1.55; Cu -1.20 -2.15 -1.81; Cu -1.37 2.53 -1.36; Ta -1.50 -0.47 2.83; Ta 2.64 1.91 -1.14"}, "moving_most_across_the_top": "Cu, 2.6 Å from the guest", "at_the_end": {"neighbours": {"Cu": {"count": 7, "shortest_Å": 2.64, "mean_Å": 2.79}, "Ta": {"count": 9, "shortest_Å": 2.82, "mean_Å": 3.31}}, "charge_e": 1.22, "volume_Å³": 14.5, "moment_μB": 0.0}, "jump_Å": 2.84, "neighbours_left_behind": 8, "other_atoms_that_moved_over_1_Å": ["Cu 3.0", "Cu 2.7", "Ta 2.1"], "band": [[0.0, 0.0], [0.4, 0.45], [0.7, 1.01], [0.5, 0.91], [0.7, 1.35], [1.3, 1.75], [1.9, 1.44], [2.4, 1.12], [2.5, 1.18], [2.7], [2.8, 0.9]], "other_bands'_tops_eV": ["2.00 (unfinished)", "4.45 (unfinished)"], "moved_with_spin": false, "rise_in_the_cell's_pressure_from_start_to_top_GPa": 0.42}}, {"cell": 3, "took_the_site_of_a_host_atom": "Ta", "solution_energy_eV": {"r²SCAN": -0.07, "PBEsol": -0.07, "RPBE": -0.05}, "barrier_eV": {"r²SCAN": 1.26, "PBEsol": 1.25, "RPBE": 1.26}, "top_over_the_element_eV": {"r²SCAN": 1.19, "PBEsol": 1.18, "RPBE": 1.21}, "end_over_start_eV": {"r²SCAN": 0.59, "PBEsol": 0.59, "RPBE": 0.55}, "log10_of_the_hop's_rate_per_s": {"100 °C": {"r²SCAN": -4.2, "PBEsol": -4.0, "RPBE": -4.1, "spread": 0.2}, "400 °C": {"r²SCAN": 3.7, "PBEsol": 3.8, "RPBE": 3.7, "spread": 0.1}}, "in_r²SCAN": {"start's_distance_from_the_void_Å": 2.0, "at_the_start": {"neighbours": {"Cu": {"count": 8, "shortest_Å": 2.48, "mean_Å": 2.93}, "Ta": {"count": 8, "shortest_Å": 2.76, "mean_Å": 3.18}}, "charge_e": 1.26, "volume_Å³": 14.5, "moment_μB": 0.0, "atoms_near": "Cu 0.08 -1.03 2.26; Cu -0.30 2.23 -1.51; Cu -0.35 0.04 -2.72; Ta -2.47 0.76 -0.98; Cu -0.19 -2.75 0.48; Cu -1.60 -1.81 -1.54; Ta 2.38 -1.56 0.77; Ta 2.39 -0.21 -1.85; Ta 0.44 2.87 0.94; Ta 2.33 1.10 1.65; Cu -2.60 -1.56 0.72; Ta 0.95 -2.38 -1.94; Cu -2.05 2.27 1.09; Cu 2.49 2.26 -0.80"}, "host_atoms_displaced_over_1_Å_at_the_start": {"Cu": 2, "Ta": 1}, "rise_in_the_cell's_pressure_on_insertion_GPa": 2.81, "estimated_change_at_a_relaxed_volume_eV": {"solution_energy": -0.19, "barrier": -0.02}, "at_the_top": {"neighbours": {"Cu": {"count": 7, "shortest_Å": 2.49, "mean_Å": 2.79}, "Ta": {"count": 8, "shortest_Å": 2.66, "mean_Å": 3.39}}, "charge_e": 1.34, "volume_Å³": 14.8, "moment_μB": 0.0, "atoms_near": "Cu 0.93 -2.17 0.80; Cu 1.19 0.12 2.28; Ta -1.73 1.90 -0.70; Cu -2.34 -0.64 1.17; Cu 0.56 0.77 -2.58; Cu -0.42 -1.68 -2.16; Ta 2.67 1.17 -0.74; Ta 2.17 -1.45 -1.65; Cu 0.62 2.83 -1.14; Cu -1.90 -2.43 -0.47; Ta -0.83 -1.53 3.04; Ta -1.58 1.31 2.86"}, "moving_most_across_the_top": "the guest", "at_the_end": {"neighbours": {"Cu": {"count": 7, "shortest_Å": 2.43, "mean_Å": 2.76}, "Ta": {"count": 8, "shortest_Å": 2.8, "mean_Å": 3.29}}, "charge_e": 1.26, "volume_Å³": 14.6, "moment_μB": 0.0}, "jump_Å": 2.06, "neighbours_left_behind": 7, "other_atoms_that_moved_over_1_Å": ["Ta 1.9", "Cu 1.6", "Cu 1.6", "Cu 1.5"], "band": [[0.0, 0.0], [0.3, 0.14], [0.6, 0.69], [1.3], [1.8, 0.96], [2.0, 0.79], [2.1, 0.72]], "other_bands'_tops_eV": ["1.11", "4.01 (unfinished)"], "moved_with_spin": false, "rise_in_the_cell's_pressure_from_start_to_top_GPa": 0.15}}, {"cell": 3, "solution_energy_eV": {"r²SCAN": 0.41, "PBEsol": 0.41, "RPBE": 0.68}, "barrier_eV": {"r²SCAN": 0.61, "PBEsol": 0.61, "RPBE": 0.39}, "top_over_the_element_eV": {"r²SCAN": 1.02, "PBEsol": 1.03, "RPBE": 1.07}, "end_over_start_eV": {"r²SCAN": -0.53, "PBEsol": -0.58, "RPBE": -0.62}, "log10_of_the_hop's_rate_per_s": {"100 °C": {"r²SCAN": 4.7, "PBEsol": 4.6, "RPBE": 7.6, "spread": 3.0}, "400 °C": {"r²SCAN": 8.6, "PBEsol": 8.6, "RPBE": 10.2, "spread": 1.6}}, "in_r²SCAN": {"start's_distance_from_the_void_Å": 1.2, "at_the_start": {"neighbours": {"Cu": {"count": 8, "shortest_Å": 2.53, "mean_Å": 2.77}, "Ta": {"count": 6, "shortest_Å": 2.77, "mean_Å": 3.07}}, "charge_e": 1.23, "volume_Å³": 14.0, "moment_μB": 0.0, "atoms_near": "Cu 1.70 1.84 0.36; Cu 0.43 -0.99 -2.31; Cu 1.73 -1.93 0.68; Cu -2.66 0.52 0.36; Cu -0.19 -2.69 -0.61; Ta -0.84 -1.67 2.04; Ta -1.55 1.28 -1.95; Cu 1.91 0.77 -1.93; Cu -1.97 -1.45 -1.57; Ta 1.51 0.20 2.53; Ta -1.19 2.80 0.60; Cu 3.19 -0.11 0.09; Ta -1.31 0.84 2.85; Ta 0.67 3.15 -1.55"}, "host_atoms_displaced_over_1_Å_at_the_start": {"Cu": 4, "Ta": 1}, "rise_in_the_cell's_pressure_on_insertion_GPa": 2.56, "estimated_change_at_a_relaxed_volume_eV": {"solution_energy": -0.16, "barrier": -0.06}, "at_the_top": {"neighbours": {"Cu": {"count": 9, "shortest_Å": 2.48, "mean_Å": 2.78}, "Ta": {"count": 5, "shortest_Å": 2.8, "mean_Å": 3.25}}, "charge_e": 1.3, "volume_Å³": 14.3, "moment_μB": 0.0, "atoms_near": "Cu 1.54 -1.27 1.47; Cu -0.76 -2.45 0.02; Cu 0.89 2.24 0.92; Cu 1.55 1.54 -1.44; Cu -2.45 -0.84 -0.72; Cu 0.03 -0.04 -2.73; Ta -1.62 1.94 -1.20; Ta -1.06 -0.98 2.49; Cu 2.84 0.62 0.59; Cu -2.78 1.08 1.04; Cu 0.10 -2.36 -2.17; Ta 2.73 -1.27 -1.36; Ta 1.12 0.85 3.12"}, "moving_most_across_the_top": "the guest", "at_the_end": {"neighbours": {"Cu": {"count": 11, "shortest_Å": 2.6, "mean_Å": 2.9}, "Ta": {"count": 6, "shortest_Å": 3.0, "mean_Å": 3.32}}, "charge_e": 1.48, "volume_Å³": 14.2, "moment_μB": 0.0}, "jump_Å": 2.72, "neighbours_left_behind": 6, "other_atoms_that_moved_over_1_Å": ["Cu 2.7", "Cu 1.8", "Cu 1.7", "Ta 1.3", "Cu 1.2", "Cu 1.1"], "band": [[0.0, 0.0], [0.1, 0.35], [0.2, 0.49], [0.3, 0.49], [0.5, 0.44], [1.1, 0.7], [1.7, 0.37], [1.9, 0.02], [2.2, -0.13], [2.5, -0.27], [2.7, -0.49]], "other_bands'_tops_eV": ["1.25", "1.23 (unfinished)", "1.82 (unfinished)", "1.99 (unfinished)"], "moved_with_spin": false, "rise_in_the_cell's_pressure_from_start_to_top_GPa": 0.46}}], "run_times": ["a search for paths on the learned potential PET-MAD-S 1.6 (101 atoms): 2,594 s on 16 vCPUs (Intel Xeon).", "r²SCAN relaxations and elastic bands in our DFT code, for a guest in a void, 13 runs (101 atoms): 31 to 146 s each on one H100.", "searches for saddles and their ends with a learned potential, and not DFT, 6 runs (101 atoms): 21 to 136 s each on one shared H100.", "searches for lower electronic states, and single points in r²SCAN, PBEsol and RPBE, in our DFT code, 7 runs (100 to 101 atoms): 58 to 182 s each on one H100.", "r²SCAN relaxation of an element's crystal in our DFT code (2 atoms): 15 s on 8 vCPUs (AMD EPYC).", "PBEsol relaxation of an element's crystal in our DFT code (2 atoms): 10 s on 8 vCPUs (AMD EPYC).", "RPBE relaxation of an element's crystal in our DFT code (2 atoms): 11 s on 8 vCPUs (AMD EPYC).", "searches for lower electronic states, and single points in r²SCAN, PBEsol and RPBE, in our DFT code, 2 runs (100 atoms): 49 to 52 s each on one H200."]}